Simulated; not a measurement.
{"formula": "BaGd2O4", "space_group": "Pnma", "property": "surface energy and band edges", "of": {"face": "(1 0 0)", "termination": "half a plane of Ba, with O at 0.42 Å beneath it as cut"}, "method": {"name": "r²SCAN on a slab, with HSE06 for the band edges that are marked so", "program": "dft", "known_error": "Magnets with a gap are untested, and on ten faces of other crystals ionisation energies were on average 0.8 eV too low in r²SCAN and 0.4 eV off in HSE06, and up to 1.7 and 1.1 too low."}, "notes": ["Those differ slightly, which adds to the error of any difference between the runs, and can by itself fail a check.", "The slab was started in the crystal's magnetic order, and no other was tried at the face.", "The band edges are the crystal's own, and leave out the face's states in the gap.", "The moments are sizes, for each element's outermost atoms, however deep those lie. Each is within a sphere whose radius is about 0.4 of its atom's shortest bond, so a change in that bond at the face changes the value by that alone.", "The cut leaves half of one plane on each side, and a face that ends in a whole plane can have very different values.", "The cut breaks 18.6 Ba–O (2.73 to 2.97 Å) and 4.6 Gd–O (2.32 Å) bonds per nm², for the two new faces together.", "The slab's atoms weren't shaken in DFT, so any distortion that orders the orbitals at the face may have been missed. In our tests with a U on six faces whose ions have a choice of orbitals, shaking lowered two surface energies, by 12 and 23%.", "The slab is bare and stoichiometric. A learned potential (PET-OMat, with Tb for Gd) chose its cut and starting positions, from which r²SCAN relaxed it, with its middle held. A reconstruction may have been missed.", "The remaining notes are on the crystal's structure and ground state.", "The gap in r²SCAN is typically 20 to 30% too narrow, by our tests.", "r²SCAN can choose the wrong magnetic order, or give one to a crystal that really has none."], "caution": "Some of these results are doubtful; see the notes after them.", "structure": {"cell": {"a": 10.499, "b": 3.514, "c": 12.26}, "sites": [["Ba", "4c", 0.2475, 0.25, 0.1484], ["Gd", "4c", 0.0759, 0.25, 0.3887], ["Gd", "4c", 0.0773, 0.25, 0.8898], ["O", "4c", 0.071, 0.25, 0.575], ["O", "4c", 0.2897, 0.25, 0.836], ["O", "4c", 0.3817, 0.25, 0.5187], ["O", "4c", 0.4826, 0.25, 0.2829]], "relaxed_in": "r²SCAN", "starting_structure": "a calculated one from the Materials Project", "slab": {"atoms": 112, "thickness_A": 21.0, "surface_cell": {"a": 7.03, "b": 12.26, "gamma": 90.0}}}, "values": {"surface_energy_J_per_m2": 0.95, "ionisation_energy_eV": 3.31, "electron_affinity_eV": -0.33, "ionisation_energy_hse06_eV": 4.02, "electron_affinity_hse06_eV": -0.66, "gap_at_face_eV": 2.34, "filled_surface_states_above_valence_top_eV": 0.16, "empty_surface_states_below_conduction_bottom_eV": 1.14, "tensile_surface_stress_averaged_over_directions_N_per_m": 0.3, "outer_atoms_move_out_from_slab_middle_A": {"Ba": -0.13}, "moment_within_spheres_of_topmost_atoms_μB": {"Gd": 6.82}, "their_moment_within_spheres_in_the_crystal_μB": {"Gd": 6.85}}, "ground_state": {"method": "r²SCAN", "program": "dft", "energy_above_hull_meV_per_atom": 0, "magnetic_order": "antiferromagnetic"}, "notes_on_the_results": {"notes": ["Relaxing forms new Ba–O bonds of 2.44 Å in place of severed ones.", "The lowest of the face's empty states lies only 0.81 eV under the vacuum level, and so may reach well outside the face.", "The remaining notes are on the crystal's structure and ground state.", "An estimate puts this formula's other structure higher. It rests on a stored DFT result in the DFT code's r²SCAN."]}, "run_times": {"this_property": ["The learned potential PET-OMat, first guess at the structure, which DFT may not use (28 atoms): 7 s on 4 vCPUs (Intel Xeon).", "The learned potential PET-OMat, screening and relaxations of candidate slabs, 4 runs: from 55 s (at most 96 atoms, 1 face) to 6.5 min (at most 200 atoms, 7 faces) on 16 vCPUs (AMD EPYC), summing to 12 min.", "r²SCAN relaxation in a fixed cell (28 atoms, 10 k-points, spin-polarised, cell with vacuum, 7 steps): 3.4 min on 4 vCPUs (Intel Xeon 6975P-C).", "r²SCAN relaxation in a fixed cell, 3 runs (spin-polarised, cell with vacuum): from 2.0 min (56 atoms, 10 k-points, 9 steps) to 6.1 min (112 atoms, 6 k-points, 8 steps) on 16 vCPUs (AMD EPYC), summing to 14 min.", "r²SCAN relaxation in a fixed cell (56 atoms, 6 k-points, spin-polarised, cell with vacuum, 7 steps): 8 s on one H100 GPU.", "r²SCAN single point, 8 runs (spin-polarised): from 23 s (28 atoms, 12 k-points, cell with vacuum) to 5.5 min (84 atoms, 12 k-points, cell with vacuum) on 16 vCPUs, summing to 18 min.", "r²SCAN single point, 2 runs (spin-polarised): 4 s (28 atoms, 24 k-points) and 5 s (56 atoms, 6 k-points, cell with vacuum) on one H100 GPU.", "r²SCAN single point, 2 runs (28 atoms, spin-polarised): 49 s (8 k-points, cell with vacuum) and 52 s (48 k-points) on 4 vCPUs (AMD EPYC).", "r²SCAN single point (84 atoms, 64 k-points, spin-polarised, cell with vacuum): 7.9 min on 32 vCPUs (AMD EPYC).", "r²SCAN single point with band energies, 2 runs (spin-polarised, cell with vacuum): 2.4 min (56 atoms, 12 k-points, bands at 23 k-points) and 9.4 min (112 atoms, 6 k-points, bands at 17 k-points) on 16 vCPUs (AMD EPYC).", "r²SCAN single point with band energies, 2 runs (28 atoms, bands at 1 k-point, spin-polarised): 51 s (12 k-points) and 71 s (24 k-points) on 4 vCPUs (AMD EPYC).", "HSE06 single point (28 atoms, 12 k-points, spin-polarised): 48 s on 16 vCPUs (AMD EPYC).", "HSE06 single point (28 atoms, 8 k-points, spin-polarised, cell with vacuum): 29 min on 16 vCPUs (AMD EPYC).", "HSE06 single point (56 atoms, 2 k-points, spin-polarised, cell with vacuum): 20 min on 32 vCPUs (AMD EPYC).", "Together these used 38 vCPU-hours and 17 s of an H100.", "These runs were for 4 cuts of its faces together."]}}